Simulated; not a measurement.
{"formula": "Sr2MgH6", "space_group": "P-3m1", "property": "point defect", "of": {"defect": "Na on Sr's site"}, "method": {"name": "DD-RSH-CAM supercell at one k-point, with the atoms held where r²SCAN left them after a search in PBEsol, and corrected for its size", "program": "VASP 6.6.1, with our DFT code for the band gap and the permittivities, and pydefect 0.10.1 for the correction", "known_error": "Four deep acceptors' levels were 0.4 to 1.2 eV deeper than measured."}, "notes": ["Charges from +1 to −1 were calculated, in a supercell of 54 atoms whose images lie 9.5 Å apart. There, at one mean-value k-point, away from Γ, VASP relaxed ten defect structures with PBEsol, and then, with r²SCAN, the best at each charge that the defect held. A relaxation stops, often at its first step in the second functional, once it is predicted to gain under 4 meV more in the first or 8 meV in the second, and that gain is counted. One that runs out of steps may have up to 50 meV left. The size correction (after Kumagai and Oba) uses a static permittivity of 11.9 to 17.2 by axis.", "VASP then ran DD-RSH-CAM on four of the defect's structures and on the perfect cell, with the atoms held. Those are the states that were stable in r²SCAN or might become so, and the hybrid hasn't tested any other charge. The valence-band top is the perfect cell's highest level, moved by r²SCAN's step from its k-point to the true top, and the gap of 4.6 eV is DD-RSH-CAM's by our DFT code. DD-RSH-CAM's share of exact exchange falls from 100% at short range to 23% at long range, which is the inverse of the crystal's electronic permittivity, and is half way between at 0.4 Å.", "This Na has no valence electron left to give once the defect's charge is −1, so at +1 the further holes are on the host's atoms. Only the nearest neighbours are listed, so longer bonds may be left out.", "The remaining notes are on the crystal's structure and ground state.", "The gap in r²SCAN is typically 20 to 30% too narrow, by our tests."], "caution": "Some of these results are doubtful; see the notes after them.", "structure": {"cell": {"a": 5.471, "c": 4.187}, "sites": [["Sr", "2d", "1/3", "2/3", 0.2636], ["Mg", "1a", 0, 0, 0], ["H", "6i", 0.1767, 0.8233, 0.7652]], "relaxed_in": "r²SCAN", "starting_structure": "a calculated one from the Materials Project"}, "values": {"host_band_gap_eV": 4.56, "stable_charges": [1, -1], "transition_levels": [{"charges": "+1/-1", "above_valence_band_eV": 1.83, "below_conduction_band_eV": 2.73}]}, "ground_state": {"method": "r²SCAN", "program": "our DFT code", "energy_above_hull_meV_per_atom": 5, "magnetic_order": "none"}, "notes_on_the_results": {"notes": ["As the Fermi level rises through the gap, the defect's charge goes from +1 to −1. (+1/−1) lies 1.83 eV above the valence-band top and 2.73 eV below the conduction-band bottom. It takes more than one electron at once (negative U), and there the charge 0 lies 0.94 eV higher.", "Counting from the valence-band top, the study from r²SCAN's energies, in HSE06's gap of 3.7 eV, has (+1/−1) at 1.28 eV. That puts (+1/−1) 2.44 eV below HSE06's conduction-band bottom.", "At a charge of −1, it has 12 H at 2.56 to 3.02 Å, where Sr had 12 H at 2.56 to 2.74 Å. At a charge of +1, it has 9 H at 2.26 to 2.90 Å, where Sr had 12 H at 2.56 to 2.74 Å (of which 3 H are now 2.83 to 2.99 Å away), and lies 0.3 Å off the site, and 3 H atoms have moved 0.8 to 1.0 Å off their sites, and two H have formed a bond of 0.80 Å.", "At a charge of +1, DD-RSH-CAM leaves a force of 1.5 eV/Å, net of any in the perfect cell, on an atom, so that state might gain up to some tenths of an eV by relaxing."]}, "run_times": {"this_property": ["Our DFT code, r²SCAN DFPT permittivity and Born charges with their ground state (9 atoms, 150 k-points, further k-points of its own for the field's response): 8 s on 16 vCPUs (AMD EPYC).", "Our DFT code, RPA@r²SCAN dielectric matrix at one q-point with its ground state (9 atoms, 9 k-points, 974 empty bands, 150 eV screening cutoff): 10 s on 16 vCPUs (Intel Xeon).", "Our DFT code, DD-RSH-CAM single point (9 atoms, 60 k-points): 10 s on 16 vCPUs (Intel Xeon).", "Our DFT code, DD-RSH-CAM's screened stand-in single point with band energies (9 atoms, 60 k-points, bands at 2 k-points): 12 s on 16 vCPUs (Intel Xeon).", "Our DFT code, r²SCAN single point (9 atoms, 150 k-points): 7 s on 4 vCPUs (Intel Xeon).", "Our DFT code, HSE06 single point with band energies (9 atoms, 60 k-points, bands at 2 k-points): 7 s on 16 vCPUs (Intel Xeon).", "Our DFT code, r²SCAN single point with band energies (9 atoms, 189 k-points, bands at 4 k-points): 6 s on 4 vCPUs (Intel Xeon).", "Our DFT code, r²SCAN DFPT Γ-point phonons, permittivity and Born charges with their ground state (9 atoms, 150 k-points, further k-points of its own for the field's response): 10 s on 16 vCPUs (AMD EPYC).", "pydefect, finite-size charge corrections, 21 runs: 2 to 3 s each on 4 vCPUs, summing to 58 s.", "Its runs, timed or not, include those on the perfect crystal, and the semilocal search for the defect's structures."]}}